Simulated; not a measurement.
{"film": "amorphous In–Ga–Zn oxide (In:Ga:Zn = 3:1:1)", "defect": "an oxygen vacancy", "method": "Plane-wave PAW DFT in VASP 6.6.1, with the potentials In_d, Ga_d_GW, Zn, O and H, at 450 eV, in a periodic amorphous cell of about 72 metal atoms, made self-consistent at the one k-point (¼, ¼, ¼). Each run begins with a rough one in PBEsol, which in a charged cell gives a BRMIX warning, as it starts from neutral atoms. Every run is a single point at a structure that r²SCAN relaxed in our DFT code, in a cell that a learned potential had quenched. A defect's structure is a minimum from a search about one site. It needn't be the lowest there, nor its charge the stable one. The cell has one defect for about 100 O, and a uniform background cancels any charge. Its O are matched to the perfect film's by the least movement, which also names any vacant site, and a distance from the defect is from the nearest of that site and its H. r²SCAN and LAK are meta-GGAs, and HSE06 is a screened hybrid. A quadrupole coupling, as NMR sees it, is C_Q = eQV_zz/h, where V_zz is the largest principal value in size of the electric field gradient at the nucleus, with the atoms at rest and no spin. η is that tensor's asymmetry, from 0 to 1, and near 1 the sign of C_Q means little. Q is 2.85783 for ²H, −25.58 for ¹⁷O, 772 for ¹¹⁵In, 107 for ⁷¹Ga and 122 for ⁶⁷Zn, in mb (Pyykkö, Mol. Phys. 116, 1328, 2018), the last good to 8%. The cores are frozen, so their polarisation is left out. The atoms described are any H, any hydroxyl's O, the nearest metal to any H on metal and, where electrons are trapped, the nearby metal or pair of metals whose spheres gain most s electrons in r²SCAN. Beside an H, those must also match the metals that hold the electrons in our DFT code. If that leaves no O or no metal, the most changed one is added, which is that within 4 Å whose 1s level the defect moves most, up or down. In, Ga and Zn count as bonded to O within 2.65, 2.35 and 2.5 Å, and to H within 2.45, 2.2 and 2.25, and H to O within 1.3.", "film's_making": "The film is modelled by 8 cubic, periodic and stoichiometric cells of 168 atoms, with no surface and no hydrogen of their own. A learned potential cooled each from a melt, at 10 K/ps from 1,900 to 700 K, at no pressure. r²SCAN relaxed the cells to zero pressure, though a cube keeps a shear stress of about 1 GPa, and aged them: it put a vacancy (neutral, and +2) or a proton at each O, or a hydride beside each metal atom, relaxed, undid that and relaxed again, and kept any form that was over 0.04 eV lower with no O–O or metal–metal bond. A wider search can still find lower ones. A sputtered or ALD film isn't made so, and its structure may differ.", "known_errors": "Against PySCF's r²SCAN with all electrons in 11 small molecules, the gradients at In, Ga and Zn were on average 10 to 12% too small with the usual potentials, and 2 to 4% with semicore ones, which free the next s and p shells. With either they were about 4% too small at O, and 3% too large at H. In four cells of amorphous InGaZnO₄, semicore potentials raised In's by 10%, Ga's by 9% and Zn's by 4%. No value here is corrected for that. In five defects' cells with the usual potentials, a cutoff of 600 eV or four k-points moved an element's in r²SCAN by under 1% on average. No larger cell was tried, and no second code has repeated a film.", "lab_check": "Against seven measured couplings of Zn, Ga and O in crystalline oxides and hydroxides, r²SCAN's median miss was 20%, which misses our bar of 15%, LAK's 20% and HSE06's 18%. r²SCAN's were 20 to 26% too small at three Ga, 43% at the one Zn, and up to 17% too large at three O. With semicore potentials, which we tried afterwards, its median miss was 18%. We found none at In or H, or in a film.", "series": "Quadrupole couplings: oxygen vacancies in amorphous In–Ga–Zn oxide (In:Ga:Zn = 3:1:1)", "cell": {"name": "cell 4, site 93", "atoms_with_no_defect": "In42 Ga14 Zn14 O98", "side_Å": 13.01, "film's_density_g/cm³": 6.27}, "charge": "0", "metals_about_the_vacant_site_in_the_perfect_film": "In3Ga", "atoms_within_4_Å_of_the_defect_or_described_below,_by_their_numbers_in_this_cell,_xyz_in_Å": "the vacant site: 0.00 0.00 0.00; In 3: 1.33 0.08 1.04; Ga 48: 0.55 0.60 -1.50; O 106: -1.10 -1.26 1.64; In 16: -2.16 0.52 1.39; In 41: -0.24 -2.72 0.38; O 128: -0.45 -0.41 -2.74; O 76: -0.05 2.37 -1.51; O 70: 1.51 -2.18 1.52; O 84: 1.80 2.51 0.69; O 99: 2.21 0.07 -2.34; O 155: -2.02 2.45 0.75; O 149: 1.29 -2.77 -1.21; O 135: 3.24 -0.52 0.36; O 127: 1.35 0.88 3.01; O 140: -3.42 -0.07 -0.26; O 100: -1.82 -2.77 -1.04; In 29: -0.15 3.53 0.31; In 27: 1.35 -1.86 -3.08; Zn 61: 2.87 -2.58 -0.10", "nuclei": [{"nucleus": "¹⁷O of atom 106", "is": "the most changed O within 4 Å", "neighbours_(and_how_many_O_each_metal_has)": "In at 2.09 Å (5 O), In at 2.12 Å (5 O), In at 2.12 Å (5 O)", "from_the_defect_Å": 2.35, "in_the_perfect_film": "In at 2.02 Å (5 O), In at 2.06 Å (6 O), In at 2.09 Å (6 O)", "moved_from_there_Å": 0.25, "in_the_perfect_film_in_r²SCAN": {"C_Q_MHz": 4.08, "η": 0.21}, "C_Q_MHz": {"r²SCAN": 4.73, "LAK": 4.37, "HSE06": 5.0}, "η": {"r²SCAN": 0.55, "LAK": 0.58, "HSE06": 0.55}}, {"nucleus": "¹¹⁵In of atom 3", "is": "a metal with a share of the trapped electrons", "neighbours": "O at 2.12, 2.12, 2.32 and 2.50 Å; nearest metal Ga at 2.71 Å", "from_the_defect_Å": 1.69, "in_the_perfect_film": "O at 2.06, 2.07, 2.08, 2.23 and 2.34 Å; nearest metal Ga at 3.22 Å", "moved_from_there_Å": 0.38, "s_electrons_gained_in_r²SCAN": 0.12, "in_the_perfect_film_in_r²SCAN": {"C_Q_MHz": 200, "η": 0.73}, "C_Q_MHz": {"r²SCAN": 262, "LAK": 270, "HSE06": 279}, "η": {"r²SCAN": 0.86, "LAK": 0.93, "HSE06": 0.9}}, {"nucleus": "⁷¹Ga of atom 48", "is": "a metal with a share of the trapped electrons", "neighbours": "O at 1.86, 1.89 and 1.94 Å; nearest metal In at 2.71 Å", "from_the_defect_Å": 1.7, "in_the_perfect_film": "O at 1.83, 1.86, 1.87 and 1.90 Å; nearest metal In at 3.02 Å", "moved_from_there_Å": 0.22, "s_electrons_gained_in_r²SCAN": 0.07, "in_the_perfect_film_in_r²SCAN": {"C_Q_MHz": -13.0, "η": 0.9}, "C_Q_MHz": {"r²SCAN": 15.1, "LAK": 15.4, "HSE06": 15.7}, "η": {"r²SCAN": 0.59, "LAK": 0.45, "HSE06": 0.58}}], "other_atoms_within_4_Å": {"columns": "the atom (and its neighbours), its distance from the defect in Å, C_Q in MHz in the perfect film in r²SCAN, the same here in r²SCAN, LAK and HSE06, and η here in r²SCAN", "rows": ["In 16 (5 O, was 6 O) 2.63 -270 -278 -275 -292 0.31", "In 41 (5 O, was 6 O) 2.76 283 305 301 319 0.31", "O 128 (In3Ga) 2.81 -2.99 -2.82 -2.61 -2.97 0.77", "O 76 (In2Ga) 2.81 4.82 4.61 4.24 4.87 0.96", "O 70 (In3Zn) 3.05 2.40 -2.17 -2.03 -2.31 0.61", "O 84 (In3Ga) 3.16 -3.35 -3.97 -3.81 -4.14 0.58", "O 99 (In3Ga, was In2Ga) 3.22 -3.67 -3.08 -2.91 -3.11 0.77", "O 155 (In2Ga) 3.27 5.52 5.68 5.30 5.92 0.68", "O 149 (In2Zn2) 3.28 2.58 2.49 2.29 2.64 0.35", "O 135 (In3Zn) 3.31 2.87 2.67 2.47 2.80 0.23", "O 127 (In2Zn2) 3.41 3.40 -2.96 -2.80 -3.13 0.94", "O 140 (In3) 3.43 5.70 5.64 5.31 5.85 0.51", "O 100 (In3) 3.48 5.66 5.77 5.36 6.04 0.49", "In 29 (6 O) 3.54 -174 -146 -146 -153 0.74", "In 27 (6 O) 3.84 186 -182 -182 -190 0.84", "Zn 61 (5 O) 3.86 -25.7 -24.7 -25.1 -25.6 0.72"]}, "run_times": ["r²SCAN ground state, with core levels and field gradients, in VASP, 2 runs (167 to 168 atoms): 662 to 842 s each on 16 vCPUs (AMD EPYC, Intel Xeon).", "LAK ground state, with core levels and field gradients, in VASP (167 atoms): 786 s on 16 vCPUs (AMD EPYC).", "HSE06 ground state, with core levels and field gradients, in VASP (167 atoms): 3,169 s on 16 vCPUs (AMD EPYC)."]}